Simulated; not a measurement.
{"material": "amorphous SiO₂/largely crystalline HfO₂ with an oxide layer of 50% Bi and 50% Rb", "family": "dipole layers between amorphous silica and largely crystalline hafnia", "design": {"dopant": "Rb", "codopant": "Bi", "share": 50}, "added_cations_1e14_per_cm2": {"Bi": 3.63, "Rb": 3.63}, "method": "Learned potentials made this structure. NEP89 quenched the two films, and PET-MAD relaxed them, and then, with every mass set to 25 u, melted the middle of the stack at 5000 K, held it at 3200 K for 4.5 ps, cooled it to 1400 K in 9 ps and then to 100 K, and relaxed it. r²SCAN at 500 eV (PAW, Γ point, dipole correction) then relaxed it for up to 12 steps, towards 0.12 eV/Å. Atoms tagged 0 stayed where the potentials put them, and those tagged 2 moved as one body. The undoped stacks' and crystalline oxides' values were calculated beforehand in the DFT code, with the same PAW files. A threshold shift is the vacuum step of a blank, which is the same stack with a layer of HfO₂, less this stack's.", "check_against_measurements": "This method missed its check: for six elements, differences between mean shifts were 0.32 V off, where 0.25 was allowed and predicting no change gives 0.44. That supports a large change's direction, and not its size. The other quantities are unchecked. No measured shift was compared for Bi. No measured shift was compared for Rb.", "limits": "There is no silicon channel, gate metal or fixed charge, and the layer was put at the interface by hand. The potentials have no explicit long-range electrostatics. PET-MAD's energies favour large dipoles more than r²SCAN's do, so it probably exaggerates differences between layers. The slab's free faces can set its gap. The melt's height is fixed by an assumed volume for each oxide, which the added thickness mostly repeats.", "note": "This is one small glass. Its step scatters from glass to glass by 0.6 to 1.2 V, depending on the layer, so only the mean of many is a prediction. A state's shares are as the DFT code divides it among the atoms, and another division would give other shares.", "zero_of_the_shifts": "The blank only adds HfO₂ to HfO₂, which should shift nothing, yet its vacuum step lies 0.26 ± 0.05 V from that of the stack with no layer, for an unknown cause. So the zero of these shifts is unsure by about that much, and those from the blank were mostly more negative than the measured ones.", "threshold_shift_of_all_cells_V": {"mean": -1.422, "standard_error": 0.084, "cells": 125, "mean_from_the_stack_with_no_layer": -1.171}, "r2SCAN": {"vacuum_step_hafnia_less_silica_eV": 2.401, "slab_gap_eV": 2.22, "highest_filled_state_shares": {"Si": 0.0, "O": 0.92, "Hf": 0.04, "Rb": 0.0, "Bi": 0.04}, "lowest_empty_state_shares": {"Si": 0.26, "O": 0.7, "Hf": 0.0, "Rb": 0.04, "Bi": 0.0}, "threshold_shift_V": -3.909, "largest_force_left_eV_per_angstrom": 0.053, "dopants": {"Bi": {"effective_coordination_number": 3.58, "oxygen_bond_angstrom": 2.141, "share_of_its_oxygens_on_Si": 0.13, "share_of_its_oxygens_on_Hf": 0.87}, "Rb": {"effective_coordination_number": 6.76, "oxygen_bond_angstrom": 2.933, "share_of_its_oxygens_on_Si": 0.74, "share_of_its_oxygens_on_Hf": 0.26}}, "Si_O_Si_bridges": 48, "oxygens_on_one_Si": 2, "O_O_bonds": 0}, "structure_from_the_learned_potentials": {"cell_angstrom": [10.5, 10.5, 30.0], "elements": "Si O O O O O O Si O Si O O Si O Si Si O O O O O O O Si O Si Si Si O Si O O Si O Si O O O Si Si O O O O O O Si Si O O O O O O Si Si O O O O O Si Si O O O O Si O Si O Si O Hf Hf O Hf Hf Hf O O Hf Hf O O Hf Hf O Hf O O O O O O O Hf O Hf Hf O O O Hf O O O O O O Hf O O Hf O O O Hf O O O Hf O O O Hf O Hf O O O O O O O Hf Hf O Hf Hf O O O O O Rb O O Bi O Rb O Bi Bi Rb Bi Rb O O O", "tags": "0001010101010001011001101010100111000001011010011110001100101100101111101222212122212212112121222111122122112211111112222221122111212121122121111111111111111111", "positions_angstrom": [[4.192, 7.309, 6.491], [10.113, 2.678, 7.167], [5.676, 0.878, 5.369], [4.257, 4.613, 12.514], [7.445, 2.252, 6.875], [3.998, 7.543, 12.354], [2.158, 2.069, 6.646], [3.901, 8.982, 11.577], [2.629, 6.923, 6.264], [1.365, 2.266, 13.836], [1.363, 6.406, 8.592], [2.73, 5.921, 10.95], [7.486, 5.762, 8.826], [6.693, 7.176, 8.712], [5.198, 10.013, 6.188], [8.498, 0.267, 10.107], [8.448, 8.192, 6.625], [7.698, 5.27, 10.317], [0.487, 7.404, 10.645], [10.499, 6.681, 6.224], [5.989, 3.708, 5.501], [3.397, 2.878, 10.762], [0.93, 0.807, 13.235], [3.377, 1.341, 7.441], [0.265, 6.254, 13.018], [1.363, 6.176, 6.964], [0.872, 10.43, 11.839], [5.959, 2.256, 6.251], [2.38, 9.623, 11.39], [1.162, 3.162, 7.327], [6.44, 9.789, 7.209], [6.213, 6.148, 12.322], [1.325, 6.052, 10.238], [8.105, 9.528, 16.299], [8.837, 1.728, 7.472], [5.156, 6.067, 6.132], [8.263, 9.516, 9.028], [6.666, 4.734, 7.871], [5.213, 7.354, 9.329], [10.351, 4.774, 12.397], [4.788, 8.552, 5.585], [5.371, 2.176, 12.299], [4.986, 5.993, 10.144], [4.737, 2.256, 7.351], [7.164, 0.554, 11.048], [1.644, 3.34, 8.883], [6.424, 5.077, 6.277], [6.062, 0.671, 12.337], [6.803, 0.469, 13.726], [0.351, 4.828, 10.828], [9.816, 10.409, 10.952], [8.926, 6.031, 8.142], [8.643, 1.626, 9.079], [3.774, 10.405, 6.857], [3.971, 3.043, 12.291], [7.714, 5.921, 11.86], [4.245, 7.67, 8.089], [7.83, 5.786, 5.777], [4.784, 8.658, 10.213], [1.404, 4.589, 6.641], [0.468, 3.529, 13.223], [10.284, 7.555, 12.107], [8.938, 6.659, 6.632], [8.978, 0.225, 6.86], [0.264, 8.982, 12.67], [2.813, 1.052, 8.939], [8.65, 7.304, 11.929], [2.184, 2.189, 9.955], [1.196, 1.352, 10.85], [4.365, 6.047, 11.703], [4.81, 10.148, 12.247], [8.029, 9.513, 7.417], [1.359, 2.342, 15.442], [9.482, 1.594, 24.204], [4.234, 9.427, 23.103], [0.736, 7.988, 24.628], [5.983, 1.592, 24.205], [0.752, 3.225, 19.481], [9.482, 6.843, 24.203], [5.986, 2.456, 19.252], [2.484, 8.31, 22.811], [7.732, 9.43, 23.106], [2.484, 6.84, 24.2], [7.677, 7.016, 20.838], [0.73, 5.547, 24.57], [0.733, 4.176, 23.102], [9.4, 5.842, 20.43], [7.728, 5.55, 24.576], [2.503, 0.51, 20.454], [0.762, 9.663, 20.782], [7.734, 2.742, 24.63], [4.291, 7.022, 20.892], [5.984, 3.062, 22.815], [4.403, 3.118, 17.116], [7.734, 7.991, 24.631], [4.232, 7.988, 24.629], [7.732, 4.18, 23.104], [0.737, 6.876, 20.53], [7.677, 8.464, 19.397], [6.037, 0.814, 20.513], [7.767, 9.717, 21.014], [2.483, 3.06, 22.809], [4.231, 2.739, 24.629], [9.222, 0.543, 17.075], [7.728, 0.3, 24.579], [9.471, 0.341, 22.619], [0.684, 10.421, 17.076], [5.982, 9.926, 19.065], [0.736, 2.738, 24.628], [2.479, 0.336, 22.618], [4.327, 8.48, 19.434], [9.241, 7.228, 18.888], [7.328, 4.495, 17.493], [4.09, 3.235, 19.167], [2.932, 9.902, 18.781], [8.706, 4.77, 12.56], [7.807, 1.888, 17.31], [0.734, 9.426, 23.102], [9.482, 8.314, 22.815], [5.978, 0.339, 22.619], [0.73, 0.297, 24.572], [4.233, 4.177, 23.102], [2.48, 5.586, 22.617], [7.906, 1.726, 20.576], [4.108, 1.703, 20.61], [5.983, 6.84, 24.204], [5.977, 5.589, 22.617], [5.954, 5.846, 20.483], [9.822, 1.878, 18.784], [0.681, 4.451, 21.053], [4.234, 0.297, 24.574], [9.657, 4.412, 18.953], [5.984, 8.313, 22.815], [4.174, 9.701, 21.031], [9.471, 5.59, 22.618], [7.924, 3.096, 18.882], [9.542, 0.568, 20.493], [9.483, 3.064, 22.815], [2.483, 1.591, 24.202], [2.552, 5.894, 20.477], [4.233, 5.546, 24.573], [2.302, 1.953, 18.683], [7.637, 4.49, 20.728], [2.334, 4.458, 19.052], [5.034, 5.06, 18.807], [6.12, 2.942, 9.799], [0.81, 1.712, 20.838], [2.766, 7.262, 18.902], [0.756, 8.369, 18.924], [4.23, 4.423, 20.988], [1.233, 9.236, 8.641], [6.004, 7.388, 18.925], [5.464, 4.902, 16.782], [2.4, 0.927, 16.782], [5.742, 0.626, 16.384], [8.598, 9.916, 14.287], [9.55, 4.229, 15.842], [2.925, 2.475, 13.353], [9.368, 1.099, 15.11], [9.145, 9.877, 18.874]]}, "structure_after_r2SCAN": {"cell_angstrom": [10.5, 10.5, 30.0], "elements": "Si O O O O O O Si O Si O O Si O Si Si O O O O O O O Si O Si Si Si O Si O O Si O Si O O O Si Si O O O O O O Si Si O O O O O O Si Si O O O O O Si Si O O O O Si O Si O Si O Hf Hf O Hf Hf Hf O O Hf Hf O O Hf Hf O Hf O O O O O O O Hf O Hf Hf O O O Hf O O O O O O Hf O O Hf O O O Hf O O O Hf O O O Hf O Hf O O O O O O O Hf Hf O Hf Hf O O O O O Rb O O Bi O Rb O Bi Bi Rb Bi Rb O O O", "tags": "0001010101010001011001101010100111000001011010011110001100101100101111101222212122212212112121222111122122112211111112222221122111212121122121111111111111111111", "positions_angstrom": [[4.192, 7.309, 6.491], [10.113, 2.678, 7.167], [5.676, 0.878, 5.369], [4.248, 4.624, 12.476], [7.445, 2.252, 6.875], [3.976, 7.555, 12.336], [2.158, 2.069, 6.646], [3.876, 8.997, 11.566], [2.629, 6.923, 6.264], [1.302, 2.324, 13.847], [1.363, 6.406, 8.592], [2.708, 5.944, 10.935], [7.486, 5.762, 8.826], [6.693, 7.176, 8.712], [5.198, 10.013, 6.188], [8.468, 0.276, 10.119], [8.448, 8.192, 6.625], [7.685, 5.267, 10.31], [0.466, 7.442, 10.625], [10.499, 6.681, 6.224], [5.989, 3.708, 5.501], [3.377, 2.879, 10.762], [0.896, 0.855, 13.228], [3.377, 1.341, 7.441], [0.239, 6.29, 12.973], [1.363, 6.176, 6.964], [0.835, 10.452, 11.863], [5.959, 2.256, 6.251], [2.355, 9.632, 11.383], [1.162, 3.162, 7.327], [6.44, 9.789, 7.209], [6.184, 6.193, 12.266], [1.298, 6.081, 10.243], [7.871, 9.755, 16.412], [8.837, 1.728, 7.472], [5.156, 6.067, 6.132], [8.263, 9.516, 9.028], [6.666, 4.734, 7.871], [5.213, 7.354, 9.329], [10.311, 4.811, 12.369], [4.788, 8.552, 5.585], [5.342, 2.193, 12.289], [4.956, 5.985, 10.115], [4.737, 2.256, 7.351], [7.113, 0.572, 11.014], [1.644, 3.34, 8.883], [6.424, 5.077, 6.277], [6.033, 0.685, 12.337], [6.761, 0.475, 13.712], [0.298, 4.874, 10.788], [9.783, 10.427, 10.952], [8.926, 6.031, 8.142], [8.643, 1.626, 9.079], [3.774, 10.405, 6.857], [3.937, 3.053, 12.301], [7.694, 5.957, 11.842], [4.245, 7.67, 8.089], [7.83, 5.786, 5.777], [4.776, 8.656, 10.205], [1.404, 4.589, 6.641], [0.426, 3.542, 13.115], [10.249, 7.595, 12.089], [8.938, 6.659, 6.632], [8.978, 0.225, 6.86], [0.238, 9.011, 12.652], [2.813, 1.052, 8.939], [8.621, 7.337, 11.874], [2.172, 2.185, 9.961], [1.165, 1.336, 10.814], [4.356, 6.062, 11.69], [4.779, 10.173, 12.205], [8.029, 9.513, 7.417], [1.237, 2.501, 15.414], [9.189, 1.906, 24.233], [3.942, 9.739, 23.132], [0.443, 8.3, 24.656], [5.69, 1.904, 24.233], [0.472, 3.541, 19.51], [9.189, 7.155, 24.232], [5.72, 2.716, 19.208], [2.191, 8.623, 22.839], [7.439, 9.742, 23.135], [2.191, 7.152, 24.229], [7.383, 7.338, 20.891], [0.437, 5.86, 24.598], [0.44, 4.489, 23.13], [9.103, 6.13, 20.468], [7.435, 5.862, 24.605], [2.226, 0.824, 20.513], [0.485, 9.971, 20.785], [7.442, 3.054, 24.659], [4.019, 7.337, 20.926], [5.691, 3.375, 22.844], [4.116, 3.457, 17.123], [7.442, 8.303, 24.66], [3.94, 8.3, 24.658], [7.439, 4.492, 23.133], [0.451, 7.174, 20.554], [7.386, 8.76, 19.437], [5.769, 1.114, 20.538], [7.47, 10.046, 21.036], [2.191, 3.372, 22.838], [3.938, 3.051, 24.658], [9.013, 0.816, 17.159], [7.436, 0.613, 24.608], [9.178, 0.653, 22.648], [0.45, 10.69, 17.087], [5.703, 10.231, 19.081], [0.443, 3.051, 24.657], [2.186, 0.648, 22.647], [4.055, 8.776, 19.467], [8.938, 7.517, 18.934], [7.055, 4.8, 17.461], [3.827, 3.533, 19.196], [2.671, 10.221, 18.798], [8.666, 4.816, 12.556], [7.64, 2.231, 17.223], [0.441, 9.739, 23.131], [9.189, 8.627, 22.844], [5.686, 0.652, 22.648], [0.437, 0.61, 24.6], [3.94, 4.49, 23.131], [2.187, 5.898, 22.646], [7.637, 2.048, 20.565], [3.84, 2.015, 20.634], [5.691, 7.152, 24.232], [5.684, 5.901, 22.646], [5.68, 6.158, 20.533], [9.569, 2.157, 18.794], [0.376, 4.761, 21.072], [3.941, 0.609, 24.603], [9.367, 4.701, 18.978], [5.692, 8.625, 22.844], [3.884, 10.01, 21.05], [9.178, 5.902, 22.647], [7.649, 3.4, 18.865], [9.265, 0.881, 20.543], [9.19, 3.376, 22.844], [2.191, 1.903, 24.23], [2.289, 6.191, 20.522], [3.94, 5.858, 24.602], [2.036, 2.25, 18.713], [7.34, 4.8, 20.713], [2.065, 4.755, 19.098], [4.775, 5.355, 18.851], [6.094, 2.96, 9.824], [0.532, 2.028, 20.869], [2.496, 7.562, 18.941], [0.462, 8.618, 18.958], [3.941, 4.731, 21.01], [1.163, 9.284, 8.692], [5.725, 7.678, 18.935], [5.178, 5.249, 16.837], [2.227, 1.103, 16.929], [5.555, 0.987, 16.387], [8.517, 9.958, 14.453], [9.139, 4.147, 15.676], [2.878, 2.511, 13.35], [9.208, 1.234, 15.106], [8.859, 10.182, 18.913]]}, "run_times": ["melt and quench of 2 cells with the learned potential PET-MAD, 64 runs (160 atoms): 1,852 to 6,949 s each on 4 vCPUs (AMD EPYC, Intel Xeon).", "r²SCAN relaxation, 125 runs (160 atoms): 99 to 931 s each on 16 vCPUs (AMD EPYC, Intel Xeon).", "HSE06 single point, 3 runs (160 atoms): 389 to 431 s each on 16 vCPUs (AMD EPYC)."]}